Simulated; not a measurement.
{"formula": "CaEuReH6", "space_group": "F-43m", "property": "effective masses", "method": {"name": "r²SCAN without spin–orbit coupling or phonons, as the bare bands' conductivity masses, averaged over each edge's carriers at 300 K", "program": "The DFT code and BoltzTraP2 26.3.1", "known_error": "Our tests don't cover masses that fail their checks, or that are from a gap under 0.1 eV."}, "notes": ["Carrier masses, by BoltzTraP2 on the DFT code's bands in r²SCAN without spin–orbit coupling, whose gap is 0.07 eV. They are averaged over the carriers in all of a band edge's valleys at 300 K, with one relaxation time, and over magnetic domains. Below, k is in the reciprocal axes of the conventional cell. The figures in these notes are only a guide, and aren't given as values.", "r²SCAN puts europium's filled 4f states too high, so the holes here may be theirs where a real crystal's aren't.", "The remaining notes are on the crystal's structure and ground state.", "r²SCAN can make the volume of a compound of divalent Eu 5% too small.", "r²SCAN puts europium's filled 4f states too high, so the real gap may be much wider than r²SCAN's.", "r²SCAN can choose the wrong magnetic order, or give one to a crystal that really has none."], "caution": "Some of these results are doubtful; see the notes after them.", "values": {"electron_mass_mₑ": null, "hole_mass_mₑ": null}, "structure": {"cell": {"a": 7.367}, "sites": [["Ca", "4a", 0, 0, 0], ["Eu", "4b", 0.5, 0.5, 0.5], ["Re", "4c", 0.25, 0.25, 0.25], ["H", "24g", 0.0097, 0.25, 0.25]], "relaxed_in": "r²SCAN", "starting_structure": "a calculated one, made by putting other elements into a structure from the Materials Project or the Crystallography Open Database and relaxing it with the learned potential PET-OMat"}, "ground_state": {"method": "r²SCAN", "program": "dft", "energy_above_hull_meV_per_atom": 2, "magnetic_order": "ferromagnetic", "kind_of_order_is_decided_in_this_method": false}, "notes_on_the_results": {"notes": ["Electrons, whose edge lies at L: 8.62 mₑ in all directions. Their density-of-states mass, that of one band with both spins which would hold as many carriers as all their valleys do, is 11.5 mₑ. At the edge's own wavevector, the next band of its spin lies 2.99 eV higher. Among the states within 0.1 eV of the edge, that vertical distance falls to about 2.24 eV. The other spin's edge lies about 2.30 eV higher.", "Holes, whose edge lies at a point near k = (0.65, 0.65, 0): 8.07 mₑ in all directions. Their density-of-states mass, that of one band with both spins which would hold as many carriers as all their valleys do, is 9.73 mₑ. At the edge's own wavevector, the next band of its spin lies 0.16 eV lower. Among the states within 0.1 eV of the edge, that vertical distance falls to about 0.04 eV. The other spin's edge lies about 0.55 eV lower.", "With a gap under 0.1 eV the masses are unsure, since a slight error in the levels could close it, or change a light mass greatly.", "The remaining notes are on the crystal's structure and ground state.", "A distortion to a lower symmetry strains the crystal by up to 0.6% and shifts atoms by up to 0.03 Å, which is averaged out in the structure that is given."]}, "run_times": {"this_property": ["r²SCAN single point with band energies, 5 runs (9 atoms, 1,024 k-points, spin-polarised): from 10 s (bands at 1 k-point) to 41 s (bands at 320 k-points) on 16 vCPUs, summing to 1.9 min.", "BoltzTraP2, band interpolation and Boltzmann transport (9 atoms, 8 bands, 313 irreducible k-points): 5 s on 4 vCPUs (AMD EPYC).", "Together these used 30 vCPU-minutes."]}}